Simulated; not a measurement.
{"formula": "Sr2Ni3IrGe4", "space_group": "P-4m2", "property": "relaxed structure and formation energy", "method": {"name": "r²SCAN", "program": "dft", "known_error": "On magnetic metals in our tests, it missed measured formation enthalpies by 0.08 eV per atom and volumes by 2% on average. Its competing phases and elements may have used any of our builds. Put on one zero, their energies agreed within 0.13 meV per atom in nine of ten, but about one magnetic run in fifty ended in another state."}, "notes": ["A learned potential took the relaxation's first steps, and DFT finished it. No distortion of lower symmetry was looked for, except any that an order of spins or orbitals brings, so the crystal may be unstable against one.", "The values with spin–orbit coupling rest on a further run, with no atom moved and the spins started along c. All the others leave it out.", "The hull is built from a list of measured and predicted phases of these elements, in the same method. Most of those were relaxed by a learned potential and then loosely by DFT, which in a few left the potential's cell as it was.", "In our tests the cohesive energies of 22 transition metals missed by 0.4 eV per atom on average, and a compound carries its elements' errors in proportion.", "The states at the Fermi level are averaged over about 0.1 eV.", "A label such as Ni1 counts that element's sites, in the structure's order.", "The formation energy is relative to fcc Sr (ferromagnetic in r²SCAN, unlike the real metal; the moments lower that metal by about 8 meV per Sr atom), ferromagnetic fcc Ni, fcc Ir and diamond Ge.", "Our list of phases has no other structure of this formula, so none was compared."], "caution": "Some of these results are doubtful; see the notes after them.", "structure": {"cell": {"a": 4.146, "c": 10.193}, "sites": [["Sr", "2g", 0, 0.5, 0.2565], ["Ni", "1a", 0, 0, 0], ["Ni", "2g", 0, 0.5, 0.6217], ["Ir", "1b", 0.5, 0.5, 0], ["Ge", "1c", 0.5, 0.5, 0.5], ["Ge", "1d", 0, 0, 0.5], ["Ge", "2g", 0, 0.5, 0.8691]], "relaxed_in": "r²SCAN", "before_relaxation": {"source": "a calculated one from the Alexandria database", "space_group": "P-4m2", "cell": {"a": 4.166, "c": 10.336}, "sites": [["Sr", "2g", 0, 0.5, 0.2573], ["Ni", "1a", 0, 0, 0], ["Ni", "2g", 0, 0.5, 0.6245], ["Ir", "1b", 0.5, 0.5, 0], ["Ge", "1c", 0.5, 0.5, 0.5], ["Ge", "1d", 0, 0, 0.5], ["Ge", "2g", 0, 0.5, 0.8677]]}}, "values": {"formation_energy_eV_per_atom": -0.532, "energy_above_hull_meV_per_atom": 38, "cohesive_energy_eV_per_atom": 4.55, "band_gap_eV": 0.0, "states_at_fermi_level_per_eV_per_atom": 0.48, "unenhanced_sommerfeld_coefficient_mJ_per_K2_per_mol_of_atoms": 1.13, "density_g_per_cm3": 7.9, "volume_Å3_per_atom": 17.52, "magnetic_order": "ferromagnetic", "kind_of_order_is_decided_in_this_method": false, "net_moment_μB_per_formula_unit": 0.25, "formation_energy_with_spin_orbit_eV_per_atom": -0.529, "band_gap_with_spin_orbit_eV": 0.0, "dimensions_of_bonding": 3, "is_polar": false, "nearest_neighbours_Å": {"Ni–Ge": 2.42, "Ir–Ge": 2.47, "Sr–Ni": 3.18}, "neighbours": {"Sr": "6 Ni (4 at 3.18 and 2 at 3.34 Å), 8 Ge (4 at 3.20 and 4 at 3.23 Å) and 2 Ir at 3.34 Å", "Ni1": "4 Ge at 2.47 Å, 4 Ir at 2.93 Å and 4 Sr at 3.34 Å", "Ni2": "5 Ge (4 at 2.42 and 1 at 2.52 Å) and 4 Sr at 3.18 Å", "Ir": "4 Ge at 2.47 Å, 4 Ni at 2.93 Å and 4 Sr at 3.34 Å", "Ge1 and Ge2": "4 Ni at 2.42 Å, 4 Ge at 2.93 Å and 4 Sr at 3.23 Å [distorted cuboctahedron]", "Ge3": "3 Ni (2 at 2.47 and 1 at 2.52 Å), 2 Ir at 2.47 Å and 4 Sr at 3.20 Å"}, "shortest_distances_of_other_pairs_Å": {"Ni–Ni": 3.84}, "lowest_mixture_of_other_formulas": [{"formula": "SrNi2Ge2", "space_group": "I4/mmm", "share_of_atoms": 0.75, "formation_energy_eV_per_atom": -0.521, "structure_is_from": "the Materials Project"}, {"formula": "SrIr2Ge2", "space_group": "I4/mmm", "share_of_atoms": 0.25, "formation_energy_eV_per_atom": -0.721, "structure_is_from": "the Materials Project"}], "energy_above_that_mixture_meV_per_atom": 38}, "notes_on_the_results": {"notes": ["Another state ties with parallel spins, which are shown by convention.", "The magnetic order is undecided, since the lowest states are too close to rank with confidence. DFT often gives a metal weak moments that the real one lacks, so this one's may not be real.", "Its states at the Fermi level have no value with spin–orbit coupling, since the ground state and the further runs with it and without it don't all have the same net moment, which may or may not be the coupling's doing."]}, "run_times": {"relaxation_and_ground_state": ["The learned potential PET-OMat, first guess at the structure, which DFT may not use (10 atoms): 10 s on 4 vCPUs (AMD EPYC).", "r²SCAN single point, 8 runs: from 16 s (10 atoms, 196 k-points, light settings) to 55 s (10 atoms, 486 k-points, spin-polarised) on 4 vCPUs, summing to 4.2 min.", "r²SCAN single point, 5 runs (spin-polarised): from 17 s (10 atoms, 576 k-points) to 53 s (20 atoms, 108 k-points, light settings) on 16 vCPUs (AMD EPYC), summing to 2.5 min.", "r²SCAN relaxation, 4 runs (spin-polarised): from 27 s (10 atoms, 256 k-points, 6 steps) to 74 s (20 atoms, 288 k-points, 5 steps) on 16 vCPUs (AMD EPYC), summing to 2.7 min.", "r²SCAN single point, 2 runs (spin-polarised, light settings): 72 s (20 atoms, 128 k-points) and 5.0 min (40 atoms, 50 k-points) on 16 vCPUs (AMD EPYC).", "r²SCAN single point with band energies (10 atoms, 576 k-points, bands at 126 k-points, spin-polarised): 36 s on 16 vCPUs (AMD EPYC).", "r²SCAN single point with density of states (10 atoms, 147 k-points, 1,176-point k-mesh for the density of states, spin-polarised): 23 s on 16 vCPUs (AMD EPYC).", "r²SCAN+SOC single point with density of states (10 atoms, 147 k-points, 1,176-point k-mesh for the density of states): 50 s on 16 vCPUs (AMD EPYC).", "Together these used 3.8 vCPU-hours."]}}